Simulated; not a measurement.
{"formula": "RbSeF6", "space_group": "R-3m", "property": "effective masses", "method": {"name": "r²SCAN without spin–orbit coupling or phonons, as the bare bands' conductivity masses, averaged over each edge's carriers at 300 K", "program": "The DFT code and BoltzTraP2 26.3.1"}, "notes": ["A carrier's mass is the harmonic mean over directions.", "The distance to the next band is the least at one k-point, among the states within 0.1 eV of the edge.", "The moments are held in their order, which a real crystal may have lost at 300 K. Another order, even of nearly the same energy, can halve or double a heavy mass.", "Values are capped at 50 mₑ. A heavier mass is only rough, and the interpolation's noise can make it far too light.", "The magnetic cell is 4 times as large as the crystal's primitive cell. That folds the bands, so the next band can be the same one, brought from another wavevector.", "The remaining notes are on the crystal's structure and ground state.", "r²SCAN can choose the wrong magnetic order, or give one to a crystal that really has none."], "caution": "Some of these results are doubtful; see the notes after them.", "values": {"electron_mass_mₑ": 7.0, "electron_masses_by_direction_mₑ": {"in the ab plane": 5.6, "along c": 14}, "electron_density_of_states_mass_mₑ": 4.4, "effective_density_of_conduction_states_at_300_K_per_cm3": 2.3e+20, "distance_to_the_next_conduction_band_of_its_spin_eV": 0.07, "hole_mass_mₑ": 36, "hole_masses_by_direction_mₑ": {"in the ab plane": 25, "along c": "over 50"}, "hole_density_of_states_mass_mₑ": 17, "effective_density_of_valence_states_at_300_K_per_cm3": 1.7e+21, "distance_to_the_next_valence_band_of_its_spin_eV": 0.0}, "structure": {"cell": {"a": 7.691, "c": 7.534}, "sites": [["Rb", "3a", 0, 0, 0], ["Se", "3b", 0, 0, 0.5], ["F", "18h", 0.111, 0.889, 0.6426]], "relaxed_in": "r²SCAN", "starting_structure": "a calculated one from the Alexandria database"}, "ground_state": {"method": "r²SCAN", "program": "dft", "energy_above_hull_meV_per_atom": 37, "magnetic_order": "antiferromagnetic", "kind_of_order_is_decided_in_this_method": false}, "notes_on_the_results": {"notes": ["Holes: 24.6 mₑ in the ab plane and 370 along c, with a harmonic mean of 35.7. Their density-of-states mass, with all bands and valleys, is 16.6 mₑ. At the edge's own wavevector, the next band of its spin lies 0.27 eV lower. Among the states within 0.1 eV of the edge, that vertical distance falls to zero.", "The gap of these bands, 0.74 eV, is well under HSE06's, 1.75, so their edges may be other states than the real ones, or have other shapes.", "The remaining notes are on the crystal's structure and ground state.", "The magnetic order is undecided, since the lowest states are too close to rank with confidence.", "The gap depends on the order: in r²SCAN and on the same k-points, another state, with a net moment of 1.0 μB per formula unit, has a gap that is 0.37 eV narrower.", "Where a spin is spread over several atoms, as here, the gap in r²SCAN was typically about half of HSE06's in our tests."], "on_the_method": {"known_error": "We have no test on magnets or on bands as narrow as its electrons' and holes', whose masses depend strongly on the functional, and whose real carriers often hop as small polarons."}}, "run_times": {"this_property": ["r²SCAN single point with band energies, 5 runs (32 atoms, 108 k-points, spin-polarised): from 12 s (bands at 5 k-points) to 1.9 min (bands at 320 k-points) on 16 vCPUs (AMD EPYC), summing to 5.0 min.", "BoltzTraP2, band interpolation and Boltzmann transport (32 atoms, 8 bands, 87 irreducible k-points): 4 s on 4 vCPUs (Intel Xeon).", "Together these used 81 vCPU-minutes."]}}